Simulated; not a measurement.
{"formula": "Y6Mg3Zn", "space_group": "P2_1/m", "property": "magnetic ground state among collinear orders", "method": {"name": "r²SCAN", "program": "dft", "known_error": "On metals with no moment on V to Ni or in an f shell in our tests, it told rightly whether a magnet has a net moment or is an antiferromagnet in 4 of 7, gave moments to 7 of 18 that have no magnetic order, and made weak magnets' moments several times too large. Its competing phases and elements may have used any of our builds. Put on one zero, their energies agreed within 0.13 meV per atom in nine of ten, but about one magnetic run in fifty ended in another state."}, "notes": ["The moments are spins alone, and a site's is that within a sphere whose radius is about 0.4 of its atom's shortest bond.", "A label such as Y1 counts that element's sites, in the structure's order.", "The polarisation is averaged over about 0.1 eV."], "caution": "Some of these results are doubtful; see the notes after them.", "values": {"magnetic_order": "ferromagnetic", "kind_of_order_is_decided_in_this_method": false, "net_moment_μB_per_formula_unit": 1.28, "magnetisation_T": 0.054, "site_moments_μB": {"Y1": 0.16, "Y3": 0.19, "Y4": 0.12, "Y5": 0.07, "Y6": 0.04}, "spin_polarisation_at_fermi_level_percent": 5, "list_of_orders": [{"order": "parallel spins", "energy_meV_per_magnetic_atom": 0}, {"order": "spins opposed in all of the Y1–Y1 pairs at 3.55 Å, none of the Y3–Y3 pairs at 4.75 Å and all of the Y1–Y3 pairs at 5.99 Å (0.2 μB on only half of the Y)", "energy_meV_per_magnetic_atom": 1.2}, {"order": "spins opposed in half of the Y1–Y1 pairs at 3.55 Å, half of the Y3–Y3 pairs at 4.75 Å and all of the Y1–Y3 pairs at 5.99 Å (0.2 μB on only half of the Y)", "energy_meV_per_magnetic_atom": 1.6}]}, "structure": {"cell": {"a": 9.235, "b": 5.397, "c": 11.818, "beta": 109.2}, "sites": [["Y", "2e", 0.034, 0.25, 0.4145], ["Y", "2e", 0.2713, 0.25, 0.0051], ["Y", "2e", 0.3594, 0.25, 0.3351], ["Y", "2e", 0.4064, 0.25, 0.6381], ["Y", "2e", 0.6504, 0.25, 0.1821], ["Y", "2e", 0.8289, 0.25, 0.832], ["Mg", "2e", 0.1028, 0.25, 0.7195], ["Mg", "2e", 0.7303, 0.25, 0.5261], ["Mg", "2e", 0.9721, 0.25, 0.123], ["Zn", "2e", 0.5444, 0.25, 0.9043]], "relaxed_in": "r²SCAN", "starting_structure": "a calculated one from the Alexandria database"}, "ground_state": {"method": "r²SCAN", "program": "dft", "energy_above_hull_meV_per_atom": 54}, "notes_on_the_results": {"notes": ["By their coarse meshes of k-points, the list's energies can be several meV off.", "The magnetic order is undecided, since the lowest states are too close to rank with confidence. One of them has opposed spins and no net moment, and the values are for another. DFT often gives a metal weak moments that the real one lacks, so this one's may not be real.", "No state is clearly lower than this one, of those found from 23 collinear starts. The list's distances and energies, per magnetic atom, are from rougher runs with fewer k-points, on the structure relaxed from parallel spins. With the full k-points, and relaxed only where that promised a gain, the best other state lies 1.3 meV per magnetic atom higher. The list leaves out further states, from +1.7 up. One rougher run, whose opposed spins are slight within the atomic spheres, ended 1.6 meV per magnetic atom above parallel spins, and isn't counted among the other states. The atoms that count as magnetic here are half of the Y."]}}